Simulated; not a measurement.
{"formula": "CeAl2", "space_group": "Fd-3m", "property": "the elastic constants, and the bulk, shear and Young's moduli", "method": {"name": "small strains, starting from the crystal as relaxed in revTPSS", "program": "VASP 6.6.1", "run_in": "revTPSS", "as_run": ["VASP strained the relaxed crystal, in revTPSS."], "in_general": "The cell is strained slightly along each independent direction, its atoms are relaxed, and the elastic constants are read from the stresses, in the ground state's own method and magnetic order. The moduli are Hill's means for a dense polycrystal at 0 K. They say how a perfect crystal gives at first, and nothing of when it yields or breaks. Our DFT code, VASP or ABINIT gives the forces and stresses, and our own scripts fit the constants to them. Outside our DFT code they also relax the atoms, and they correct VASP's stress for its cutoff."}, "notes": ["VASP strained the relaxed crystal, in revTPSS."], "caution": "Some of these results are doubtful; see the notes after them.", "values": {"bulk_modulus_in_GPa": null, "shear_modulus_in_GPa": null, "Young's_modulus_in_GPa": null}, "structure": {"origin_choice": 2, "cell": {"a": 7.891}, "sites": [["Ce", "8a", 0.125, 0.125, 0.125], ["Al", "16d", 0.5, 0.5, 0.5]], "relaxed_in": "revTPSS", "starting_structure": "a measured one from the Crystallography Open Database"}, "notes_on_the_results": {"notes": ["Stiffness: no reliable result. A strained cell lies 0.7 meV per atom lower than it would if its stress were linear in the strain, so the stresses give no reliable elastic constants. That can happen where a strain lets an open shell's orbitals or spins settle into another state, or where the crystal is near an instability.", "A linear fit to the stresses all the same gives, in GPa, C₁₁ = 149, C₁₂ = 36.8, C₄₄ = 40.8 (atoms relaxed under strains of about 2%). Hill's mean of those gives a bulk modulus of 74.2 GPa and a shear modulus of 46.4 GPa. These numbers may be far off, and don't count as results."]}, "run_times": {"this_calculation": ["The learned potential PET-OMat, finite-difference Hessian to precondition DFT's relaxation, 5 runs (6 atoms): 1 to 15 s each on 4 vCPUs (AMD EPYC), summing to 45 s.", "VASP, revTPSS relaxation in a fixed cell for the elastic constants, 2 runs (6 atoms, 12×12×12 k-mesh, spin-polarised): 35 min (3 steps) and 55 min (4 steps) on 32 vCPUs.", "VASP, revTPSS relaxation in a fixed cell for the elastic constants, 3 runs (6 atoms, 12×12×12 k-mesh, spin-polarised): from 15 min (1 step) to 3.2 h (5 steps) on 16 vCPUs, summing to 4.4 h.", "Together these used 118 vCPU-hours."]}}